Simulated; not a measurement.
{"formula": "Ti4Mo2C3As3", "space_group": "C2/c", "property": "electric field gradients and quadrupole couplings", "method": {"name": "r²SCAN", "program": "dft", "known_error": "In our tests on 74 crystals, 83 quadrupole couplings of various elements lay typically 10% from the measured ones, and within 25% four times in five, though small ones can be far off."}, "notes": ["The gradients are for atoms at rest. Vzz is the tensor's principal value of largest size. A coupling is the size of eQVzz/h, for the isotope's tabulated quadrupole moment Q (Stone, IAEA, INDC(NDS)-0833, 2021). A site's number counts its element's sites in the structure's order."], "caution": "Some of these results are doubtful; see the notes after them.", "structure": {"cell": {"a": 9.686, "b": 5.609, "c": 12.1, "beta": 105.45}, "sites": [["Ti", "8f", 0.1157, 0.0816, 0.0973], ["Ti", "8f", 0.2167, 0.0846, 0.4027], ["Mo", "8f", 0.0566, 0.4145, 0.9122], ["C", "4c", 0.25, 0.25, 0], ["C", "8f", 0.0854, 0.2433, 0.4999], ["As", "4e", 0, 0.9132, 0.25], ["As", "8f", 0.1654, 0.418, 0.2508]], "relaxed_in": "r²SCAN", "starting_structure": "a calculated one from the Open Quantum Materials Database"}, "values": {"sites": {"Ti1": {"Vzz_1e21_V_per_m2": -0.71, "asymmetry": 0.99, "isotope": "49Ti", "quadrupole_coupling_size_MHz": 4.22, "highest_NQR_line_MHz": 0.809}, "Ti2": {"Vzz_1e21_V_per_m2": 0.48, "asymmetry": 0.71, "isotope": "49Ti", "quadrupole_coupling_size_MHz": 2.89, "highest_NQR_line_MHz": 0.586}, "Mo": {"Vzz_1e21_V_per_m2": 1.72, "asymmetry": 0.93, "isotope": "95Mo", "quadrupole_coupling_size_MHz": 0.915, "highest_NQR_line_MHz": 0.245}, "C1": {"Vzz_1e21_V_per_m2": -0.67, "asymmetry": 0.55}, "C2": {"Vzz_1e21_V_per_m2": 0.42, "asymmetry": 0.57}, "As1": {"Vzz_1e21_V_per_m2": 8.05, "asymmetry": 0.79, "Vzz_axis": "along b", "isotope": "75As", "quadrupole_coupling_size_MHz": 60.5, "highest_NQR_line_MHz": 33.3}, "As2": {"Vzz_1e21_V_per_m2": 7.95, "asymmetry": 0.77, "Vzz_axis": "at 68° to its shortest bond (to Ti)", "isotope": "75As", "quadrupole_coupling_size_MHz": 59.8, "highest_NQR_line_MHz": 32.7}}}, "ground_state": {"method": "r²SCAN", "program": "dft", "energy_above_hull_meV_per_atom": 0, "magnetic_order": "none"}, "notes_on_the_results": {"notes": ["By Löwdin's projections, As1's p orbital along the axis of Vzz holds 1.18 electrons, and the two across it 1.28 each on average; As2's p orbital along the axis of Vzz holds 1.18 electrons, and the two across it 1.29 each on average. These counts move charge from anions to cations, so they compare only between sites with like neighbours, and to about 0.03 electron. In our tests an imbalance of under 0.2 electron followed the gradient poorly.", "At Ti1, Ti2, Mo, C1 and C2, a coarser mesh of k-points may change the gradient by up to a quarter, or by 0.04 × 10²¹ V/m² where it is small.", "Where the asymmetry is near 1, Vzz's sign and axis say little."]}, "run_times": {"this_property": ["r²SCAN single point with electric field gradients, 2 runs (24 atoms): 26 s (288 k-points) and 54 s (576 k-points) on 16 vCPUs.", "r²SCAN single point (24 atoms, 288 k-points): 31 s on 16 vCPUs (AMD EPYC).", "Together these used 30 vCPU-minutes."]}}